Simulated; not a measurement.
{"formula": "Sr2ZnBiAs", "space_group": "Cmc2_1", "property": "relaxed structure and formation energy", "method": {"name": "r²SCAN+rVV10", "program": "our DFT code", "known_error": "On compounds with a large volume per atom in our tests, it missed measured formation enthalpies by 0.06 eV per atom and volumes by 1.7% on average. Its competing phases and elements may have used one too. Put on one zero, their energies agreed within 0.13 meV per atom in nine of ten, but about one magnetic run in fifty ended in another state."}, "notes": ["The values with spin–orbit coupling rest on a further run, with no atom moved. All the others leave it out. In our tests on six compounds, our DFT code and VASP differed by 0.01 eV per atom on average in the coupling's effect on the formation energy.", "The hull is built from a list of measured and predicted phases of these elements, in the same method. Most of those were relaxed by a learned potential and then loosely by DFT, which in a few left the potential's cell as it was.", "Without spin–orbit coupling, which lowers free atoms of Tl, Pb, Bi and Po, the cohesive energy is too high.", "A label such as Sr1 counts that element's sites, in the structure's order.", "Our list of phases has no other structure of this formula, so none was compared.", "Its two gaps alone don't show whether spin–orbit coupling has inverted the bands.", "Without spin–orbit coupling, the gap in r²SCAN+rVV10 of a compound of Pb, Bi or Po can be far wider than the real one, as it is in PbTe and Bi₂Te₃.", "With spin–orbit coupling a gap in r²SCAN+rVV10 is usually too narrow, unless the bands are inverted, so it needn't be nearer the real one than the gap without."], "caution": "Some of these results are doubtful; see the notes after them.", "structure": {"cell": {"a": 4.458, "b": 18.652, "c": 7.344}, "sites": [["Sr", "4a", 0, 0.0098, 0], ["Sr", "4a", 0, 0.1928, 0.246], ["Zn", "4a", 0, 0.3733, 0.07], ["Bi", "4a", 0, 0.166, 0.7514], ["As", "4a", 0, 0.4284, 0.7709]], "relaxed_in": "r²SCAN+rVV10", "before_relaxation": {"source": "a calculated one from the Open Quantum Materials Database", "space_group": "Cmc2_1", "cell": {"a": 4.551, "b": 18.227, "c": 7.375}, "sites": [["Sr", "4a", 0, 0.0186, 0], ["Sr", "4a", 0, 0.191, 0.2816], ["Zn", "4a", 0, 0.4038, 0.1318], ["Bi", "4a", 0, 0.1695, 0.7548], ["As", "4a", 0, 0.4379, 0.7869]]}}, "values": {"formation_energy_eV_per_atom": -1.006, "energy_above_hull_meV_per_atom": 3, "cohesive_energy_eV_per_atom": 3.24, "band_gap_eV": 0.33, "gap_is_direct": false, "least_direct_gap_eV": 0.67, "density_g_per_cm3": 5.71, "volume_Å3_per_atom": 30.53, "magnetic_order": "none", "formation_energy_with_spin_orbit_eV_per_atom": -0.993, "band_gap_with_spin_orbit_eV": 0.12, "least_direct_gap_with_spin_orbit_eV": 0.48, "dimensions_of_bonding": 3, "is_polar": true, "nearest_neighbours_Å": {"Zn–As": 2.43, "Zn–Bi": 2.7, "Sr–As": 3.18}, "neighbours": {"Sr1": "4 As (2 at 3.18 and 2 at 3.20 Å), 2 Zn at 3.42 Å, 2 Bi at 3.44 and 3.76 Å and 2 Sr at 3.69 Å", "Sr2": "2 As at 3.18 Å, 4 Bi (2 at 3.45, 1 at 3.67 and 1 at 3.75 Å) and 3 Zn (2 at 3.49 and 1 at 3.61 Å)", "Zn": "1 As at 2.43 Å and 2 Bi at 2.70 Å", "Bi": "2 Zn at 2.70 Å (111° apart) and 6 Sr at 3.44 to 3.76 Å", "As": "1 Zn at 2.43 Å and 6 Sr (4 at 3.18 and 2 at 3.20 Å)"}, "lowest_mixture_of_other_formulas": [{"formula": "Sr2ZnAs2", "space_group": "Ibam", "share_of_atoms": 0.5, "formation_energy_eV_per_atom": -1.158, "structure_is_by_analogy": true}, {"formula": "Sr2ZnBi2", "space_group": "Ibam", "share_of_atoms": 0.5, "formation_energy_eV_per_atom": -0.861, "structure_is_by_analogy": true}], "energy_above_that_mixture_meV_per_atom": 3}, "notes_on_the_results": {"notes": ["DFT reaches this structure both by itself and after a learned potential has taken the relaxation's first steps. No distortion of lower symmetry was looked for, except any that an order of spins or orbitals brings, so the crystal may be unstable against one.", "With a gap as narrow as this crystal's, r²SCAN+rVV10 can put the wrong valley lowest, as it does in Ge.", "The crystal's relaxation moved far from the starting structure.", "Through its 4 As, Sr1 shares edges with 6 Sr, and corners with 8 Sr (Sr–As–Sr 130 to 149°). Through its 2 As, Sr2 shares edges with 2 Sr, and corners with 6 Sr (Sr–As–Sr 89 to 149°). That count leaves out Zn and Bi.", "The formation energy is relative to fcc Sr (ferromagnetic in r²SCAN+rVV10, unlike the real metal; the moments lower that metal by about 8 meV per Sr atom), hcp Zn, rhombohedral Bi and grey As.", "No moments survive from a start with parallel spins.", "The band gap is indirect, from Γ to a point near k = (0.47, 0.03, 0). The least direct gap lies at Γ. Here k is in the reciprocal axes of the conventional cell."]}, "run_times": {"relaxation_and_ground_state": ["The learned potential PET-MAD, first guess at the structure, which DFT may not use (10 atoms): 15 s on 4 vCPUs (Intel Xeon).", "Our DFT code, r²SCAN+rVV10 single point, 6 runs (10 atoms): from 16 s (48 k-points) to 32 s (160 k-points) on 4 vCPUs (AMD EPYC), summing to 2.5 min.", "Our DFT code, r²SCAN+rVV10 relaxation (10 atoms, 60 k-points, 5 steps): 13 s on 16 vCPUs (AMD EPYC).", "Our DFT code, r²SCAN+rVV10 relaxation (10 atoms, 36 k-points, 7 steps): 32 s on 4 vCPUs (AMD EPYC).", "Our DFT code, r²SCAN+rVV10 single point with band energies (10 atoms, 120 k-points, bands at 102 k-points): 20 s on 16 vCPUs (AMD EPYC).", "Our DFT code, r²SCAN+rVV10 single point with band energies, 3 runs (10 atoms, 120 k-points): from 24 s (bands at 11 k-points) to 29 s (bands at 15 k-points) on 4 vCPUs (AMD EPYC), summing to 78 s.", "Our DFT code, r²SCAN+rVV10+SOC single point with band energies, 2 runs (10 atoms, 48 k-points): 26 s (bands at 11 k-points) and 32 s (with a search for the band edges over many further k-points) on 16 vCPUs (AMD EPYC).", "Together these used 43 vCPU-minutes."]}}